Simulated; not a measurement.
{"formula": "SrIrPtGa2", "space_group": "P4/nmm", "property": "plasma frequency and Fermi velocity", "method": {"name": "r²SCAN", "program": "The DFT code and BoltzTraP2 26.3.1", "known_error": "In our tests on 28 metals, its plasma frequencies missed the measured ones by 13% in the median and were mostly too high, most of all in the magnets Fe and FeSn, at 1.7 and 2.6 times the measured."}, "notes": ["BoltzTraP2 interpolated the bands from 276 irreducible k-points. The sums over the Fermi surface are at 300 K, without spin–orbit coupling. The plasma frequency is Drude's, unscreened. All electrons are taken to have one mean free path λ, which isn't calculated. Correlations that make electrons heavier are left out."], "structure": {"origin_choice": 2, "cell": {"a": 4.352, "c": 10.23}, "sites": [["Sr", "2c", 0.25, 0.25, 0.2384], ["Ir", "2a", 0.75, 0.25, 0], ["Pt", "2c", 0.25, 0.25, 0.6285], ["Ga", "2b", 0.75, 0.25, 0.5], ["Ga", "2c", 0.25, 0.25, 0.8809]], "relaxed_in": "r²SCAN", "starting_structure": "a calculated one from the Open Quantum Materials Database"}, "values": {"plasma_frequency_eV": 4.37, "rms_fermi_velocity_1e5_m_per_s": 6.05, "resistivity_times_mean_free_path_1e-16_ohm_m2": 16.0, "lowest_plasma_frequency_eV": 2.87, "highest_plasma_frequency_eV": 4.95, "resistivity_times_mean_free_path_along_best_axis_1e-16_ohm_m2": 12.5, "resistivity_times_mean_free_path_along_worst_axis_1e-16_ohm_m2": 35.9}, "ground_state": {"method": "r²SCAN", "program": "dft", "energy_above_hull_meV_per_atom": 4, "magnetic_order": "none"}, "notes_on_the_results": {"notes": ["The plasma frequency is 4.95 eV in the ab plane and 2.87 along c, with a root mean square of 4.37. On their own k-mesh, these sums have 0.39 states per eV and atom at the Fermi level.", "The resistivity times λ is 12.5 × 10⁻¹⁶ Ω m² in the ab plane and 35.9 along c, with a harmonic mean of 16.0."]}, "run_times": {"this_property": ["r²SCAN single point with band energies (10 atoms, 256 k-points, bands at 50 k-points): 11 s on 4 vCPUs (AMD EPYC).", "r²SCAN single point with band energies, 4 runs (10 atoms, 256 k-points): from 11 s (bands at 276 k-points) to 15 s (bands at 320 k-points) on 16 vCPUs (AMD EPYC), summing to 55 s.", "BoltzTraP2, band interpolation and Boltzmann transport, 3 runs (10 atoms, 8 bands): from 6 s (115 irreducible k-points) to 8 s (276 irreducible k-points) on 4 vCPUs (AMD EPYC), summing to 21 s.", "Together these used 17 vCPU-minutes."]}}